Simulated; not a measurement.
{"title": "Selective deposition: binding and first reactions of Mo(PhEt)₂ [bis(ethylbenzene)molybdenum] on hydroxylated monoclinic ZrO₂(-111), with 4.5 bridging OH per nm²", "notation": "A star marks what is bound to the surface. ·H marks a molecule or ligand that has taken up a hydrogen. PhEt is ethylbenzene.", "series": [{"series": "Selective deposition: Mo(PhEt)₂ [bis(ethylbenzene)molybdenum] on each surface", "what_changes": "the surface"}, {"series": "Selective deposition: each precursor on hydroxylated monoclinic ZrO₂(-111), with 4.5 bridging OH per nm²", "what_changes": "the precursor"}], "method": {"slab": "The slab was cut from the bulk crystal, with 3 trilayers, of which the lowest is held. Water was split on it, at places that were sought with the learned potential PET-MAD and ranked in r²SCAN+rVV10. Its back has the same ending, which is held too. For this record DFT relaxed all but the 45 held atoms of the slab's 126 (Zr₃₆H₁₂O₇₈), in a periodic cell of 11.97 by 12.18 Å at 114° (1.33 nm²) that is 32.5 Å high.", "dft": "Plane-wave PAW DFT, with a cutoff of 540 eV (around which the plane waves fade out), the Γ point alone, Gaussian smearing of 0.01 eV and a dipole correction. Each gas is one molecule in a box, at the same cutoff. Structures were converged on r²SCAN+rVV10's own forces, to 0.03 eV/Å unless a doubt says otherwise, by our optimiser, in which a learned potential only chooses the next point. Each energy is then a single point with a search for lower electronic states, magnetic ones included. The values in HSE06-D3(BJ), optB88-vdW, rev-vdW-DF2 and ωB97M-V are such single points on r²SCAN+rVV10's structures, and not those methods' own minima or saddles. ωB97M-V was run only where r²SCAN+rVV10 gives the slab a gap of over 1.2 eV in all the states concerned.", "search_for_poses": "Poses of the whole molecule were proposed by the learned potential PET-MAD-S 1.6.0 and another learned potential, from 240 starts and by brief heating. DFT relaxed 7 of the lowest. The bound state is the lowest that stayed whole, of those and of the reactions' own starts, and a lower one may exist.", "search_for_reactions": "The sorts of reaction were chosen by rule, from the molecule's groups and the face's sites. Each was searched with the potential PET-MAD (PET-MAD-S 1.6, learned from r²SCAN without spin), with D3(BJ) added, from many docked starts at a few sites of each kind and from the lowest poses, by climbing from half-made bonds and by driving them. A second search with a learned potential proposed further paths. DFT followed the likeliest paths of the likeliest sorts, going by their tops and by how firmly their products are held. A product is its own path's, where one was joined, and a lower one may lie at another site. A saddle has a negative curvature in DFT, and was followed down on both sides. No barrier was searched for between the gas, the bound state and a path's own start. A lower path, or another reaction altogether, may exist.", "warnings": "The optimiser's points go through the program's interface for dynamics, which can warn of a trajectory's energy whenever the search jumps to an unrelated structure. A real change of electronic state at a given structure shows against its single point, and is then listed as a doubt.", "states": "All of these are r²SCAN+rVV10's, unless a key names another method. An atom's number is its place in the cell, and a bonded neighbour is any atom within about 1.3 times the sum of the covalent radii, which at a saddle can be a mere contact. Energies count from the surface before the step, with any arriving gas far away. An imaginary wavenumber is from DFT's curvature along a direction that the optimiser's model gave, so its size is a lower limit. A slab's gap and edges are those of the whole thin slab at its k-points, surface states and underside included, so they aren't the material's own. Where a molecule has no bound empty level, its LUMO is a state of its box. The dipole is the whole cell's, and is positive where its positive end is on top. Lists of vibrations hold the other atoms still, and so can give a smaller imaginary one. Positions are those of the molecule and the atoms that hold it, with the vacuum along +z."}, "known_errors": ["This method's transition states missed our check against measurements: r²SCAN+rVV10 put 18 of 19, mostly of small molecules on silicon and metals, lower against the gas than experiments do, and was off by 0.38 eV on average (76% of their mean size, or 3.7 decades in a rate at 250 °C), and rev-vdW-DF2 by 0.30 eV (59%). A second check judged r²SCAN+rVV10's mean errors by pass marks that we fixed beforehand. Its measurements are mostly of small molecules, and its desorptions mostly of weakly bound ones, near 200 K. The 55 free-energy barriers to desorption from metals were 22% off, mostly too high, which passes, but is no better than guessing one value for all (rev-vdW-DF2 was 30% off, mostly too low, and misses). Without Au and Ag r²SCAN+rVV10's error is 32%, which would miss. The 31 on bare oxides and graphite were 18% off, which passes (rev-vdW-DF2 was 29% off, and misses). The 20 prefactors of desorption were 1.5 decades off, mostly too high, which only just passes, but is no better than guessing one value for all. The 16 free-energy barriers to a first reaction on metals were 26% off, mostly too low, which misses (rev-vdW-DF2 was 26% off, mostly too low, and misses). The 14 free-energy barriers to a layer's decomposition on metals were 51% off, mostly too high, which misses, and is no better than guessing one value for all (rev-vdW-DF2 was 50% off, and misses). The worst was four times too high, in a perfect layer that left its fragments no free site, and 3 more layers gave no value. The 10 chances that a precursor reacts at a collision were 4.2 decades off, too high in 8, which misses, and is no better than guessing one value for all (rev-vdW-DF2 was 4.0 decades off, too high in 8, and misses). About half of those references are our estimates from the dose that saturates a face, whereas the calculation is for its best site. The 12 chances that H₂ or CH₄ reacts at a collision with a metal were 1.6 decades off, too high in 12, which passes (rev-vdW-DF2 was 1.0 decades off, too high in 10, and passes). The 43 full layers' densities were 27% off, which misses. On metals the outcome was right for 42 of 43 molecules that react on heating, and 18 of 27 that leave whole, which misses. Another 5 of its slowest cases hadn't ended. No rate was checked for a precursor of Mo, Ru or Hf, on a native oxide, or for any precursor on a layer.", "In r²SCAN+rVV10, 39 bound states moved by 0.02 eV on average (1% of the binding), and by 0.2 eV at most. The tops of 34 fastest reactions moved by 0.11 eV (11% of the barrier): four were lower by 0.1 to 0.5 eV, and three were higher, the worst by 0.8 and 1.2 eV. Once a slower reaction's top fell by 0.5 eV, which made it the fastest. Both searches share their potentials and their rules for sites, so they can miss the same path.", "Outside the rates, energies are electronic ones, extrapolated to no smearing, with no zero-point, thermal or entropy terms and no spin–orbit coupling. They hold for this slab and coverage, and the slab's size wasn't varied for this case.", "The face is one ideal slab, without steps, defects or impurities other than any that its description names, and it carries one such molecule in each cell.", "These are calculated steps on ideal slabs, and no forecast of whether or where a film grows, even where the methods agree. A rule that we built on such steps called 22 of 50 published cases of selective deposition rightly (44%), where always saying “no selectivity” gets 25."], "binding": {"value": {"quantity": "adsorption energy, which is negative where it binds. With its sign turned it's the barrier to desorption, if none lies in the way of adsorption", "eV": {"r²SCAN+rVV10": -1.19, "HSE06-D3(BJ)": -1.43, "optB88-vdW": -1.26, "rev-vdW-DF2": -0.91, "ωB97M-V": -1.32}, "agreement": "The slab's 5 methods with dispersion agree on the sign, and span 0.52 eV, or 44% of r²SCAN+rVV10's value."}, "relaxed_poses_above_the_lowest_in_r²SCAN+rVV10_eV": "0.00, 0.01, 0.05, 1.16, 1.25, 1.26, 1.29. These are the relaxations' own energies, before any search for a lower magnetic state.", "held_by": "no bond or hydrogen bond, going by distances", "shortest_distances_Å": {"its H to the face's Zr": 2.59}, "states": {"the surface alone": {"bonded_neighbours_Å": {"Zr102": "O81 1.98, O108 2.05, O96 2.09, O114 2.10, O111 2.22, O88 2.32", "Zr103": "O82 2.07, O86 2.14, O107 2.17, O114 2.19, O117 2.22, O111 2.27, O119 2.36"}, "bader_charges_e": {"Zr102": 2.64, "Zr103": 2.7}, "gap_eV": {"r²SCAN+rVV10": 4.43, "HSE06-D3(BJ)": 5.56}, "band_edges_from_the_vacuum_eV": {"r²SCAN+rVV10": {"highest_filled": -6.52, "lowest_empty": -2.09}, "HSE06-D3(BJ)": {"highest_filled": -7.22, "lowest_empty": -1.67}}, "dipole_e_Å": 0.0}, "the free molecule": {"bonded_neighbours_Å": {"Mo127": "12 C at 2.27 to 2.28", "H137": "C128 1.09", "H145": "C135 1.09"}, "bader_charges_e": {"Mo127": 1.01, "H137": -0.01, "H145": 0.02}, "homo_lumo_gap_eV": {"r²SCAN+rVV10": 1.87, "HSE06-D3(BJ)": 2.75}}, "the bound molecule": {"bonded_neighbours_Å": {"Zr102": "O81 1.98, O108 2.05, O96 2.09, O114 2.11, O111 2.20, O88 2.32", "Zr103": "O82 2.06, O86 2.14, O107 2.18, O114 2.19, O117 2.21, O111 2.27, O119 2.38", "Mo127": "12 C at 2.27 to 2.31", "H137": "C128 1.10", "H145": "C135 1.09"}, "bader_charges_e": {"Zr102": 2.64, "Zr103": 2.69, "Mo127": 1.0, "H137": -0.04, "H145": -0.01, "sum over the atoms from the gas": 0.02}, "gap_eV": {"r²SCAN+rVV10": 1.46, "HSE06-D3(BJ)": 2.37}, "dipole_e_Å": 0.31}}, "vibrations": {"method": "r²SCAN+rVV10, harmonic, with imaginary wavenumbers written as negative", "moving_atoms": "C16H20Mo", "zero_point_energy_less_the_reactants_eV": 0.03, "wavenumbers_per_cm": [3170, 3166, 3162, 3156, 3156, 3146, 3146, 3141, 3131, 3107, 3090, 3081, 3070, 3070, 3050, 3047, 3020, 3018, 2983, 2975, 1546, 1530, 1516, 1514, 1504, 1497, 1494, 1479, 1472, 1469, 1463, 1456, 1430, 1428, 1419, 1406, 1378, 1378, 1342, 1338, 1331, 1327, 1266, 1260, 1215, 1209, 1163, 1156, 1150, 1142, 1092, 1084, 1077, 1069, 1028, 1022, 1018, 1016, 1001, 996, 970, 969, 938, 920, 907, 899, 878, 846, 842, 834, 811, 802, 781, 775, 771, 762, 668, 665, 643, 612, 587, 571, 496, 462, 454, 442, 435, 388, 375, 362, 356, 343, 328, 324, 273, 268, 243, 237, 181, 143, 126, 110, 102, 85, 74, 59, 55, 43, 37, 31, 29]}, "positions_Å": "O81 -1.11 6.59 12.45; O82 -0.22 2.84 13.21; O86 -2.98 3.66 13.40; O88 -3.21 7.46 13.69; O96 0.94 7.60 14.27; Zr102 -1.05 6.97 14.39; Zr103 -1.35 3.54 14.79; O107 -2.15 1.51 14.80; O108 -1.46 8.94 14.78; O111 0.19 5.21 14.84; O114 -2.33 5.46 15.12; O117 0.38 2.53 15.73; O119 -3.33 3.13 16.04; Mo127 0.79 3.20 19.62; C128 -0.51 7.35 17.70; C129 0.53 6.43 18.35; C130 -0.09 5.24 19.01; C131 -0.19 5.09 20.42; C132 -0.85 3.97 20.98; C133 -1.41 2.97 20.15; C134 -1.32 3.10 18.74; C135 -0.67 4.23 18.19; H136 -0.04 8.13 17.10; H137 -1.18 6.75 17.08; H138 -1.15 7.83 18.44; H139 1.12 6.99 19.08; H140 1.23 6.08 17.58; H141 0.25 5.85 21.07; H142 -0.90 3.86 22.06; H143 -1.90 2.11 20.59; H144 -1.76 2.36 18.08; H145 -0.59 4.39 17.12; C146 5.10 3.72 17.63; C147 3.73 4.24 18.06; C148 3.00 3.28 18.95; C149 2.93 3.45 20.36; C150 2.28 2.50 21.18; C151 1.68 1.36 20.60; C152 1.76 1.16 19.20; C153 2.41 2.12 18.39; H154 5.60 4.43 16.97; H155 5.75 3.55 18.49; H156 5.00 2.75 17.13; H157 3.12 4.44 17.17; H158 3.83 5.21 18.57; H159 3.37 4.34 20.81; H160 2.22 2.66 22.25; H161 1.17 0.64 21.22; H162 1.31 0.28 18.75; H163 2.52 1.96 17.32"}, "reactions": [{"sort": "loss of its PhEt to the gas", "equation": "Mo(PhEt)₂ → Mo(PhEt)* + PhEt", "outcome": "All the structures that it had calculated, on any proposed path, were then linked to their near neighbours. The top that is given is the highest structure on the lowest such chain from the whole molecule to a product of this sort, perhaps at another site. That product is the one given on the surface. Any doubts or notes on a saddle or a path are the first search's. The by-product was then taken away and the rest relaxed by DFT, with no saddle for its leaving searched for.", "doubts": ["Its top is the highest structure on the lowest way through all that DFT's search calculated, and may be no true saddle."], "values": [{"quantity": "barrier, from the bound molecule to the approximate top", "eV": {"r²SCAN+rVV10": 1.57, "HSE06-D3(BJ)": 1.69, "optB88-vdW": 1.52, "rev-vdW-DF2": 1.51}, "agreement": "The slab's 4 methods with dispersion span 0.18 eV, or 11% of r²SCAN+rVV10's value."}, {"quantity": "energy of the approximate top, from the reactants apart", "eV": {"r²SCAN+rVV10": 0.38, "HSE06-D3(BJ)": 0.26, "optB88-vdW": 0.27, "rev-vdW-DF2": 0.6}, "agreement": "The slab's 4 methods with dispersion agree on the sign, and span 0.34 eV, or 89% of r²SCAN+rVV10's value."}, {"quantity": "reaction energy with all the products on the surface, from the reactants apart", "eV": {"r²SCAN+rVV10": -0.99, "HSE06-D3(BJ)": -1.4, "optB88-vdW": -1.18, "rev-vdW-DF2": -0.73, "ωB97M-V": -0.9}, "agreement": "The slab's 5 methods with dispersion agree on the sign, and span 0.67 eV, or 68% of r²SCAN+rVV10's value."}, {"quantity": "reaction energy with the by-product in the gas, from the reactants apart", "eV": {"r²SCAN+rVV10": -0.26, "HSE06-D3(BJ)": -0.5, "optB88-vdW": -0.32, "rev-vdW-DF2": -0.11, "ωB97M-V": -0.07}, "agreement": "The slab's 5 methods with dispersion agree on the sign, and span 0.43 eV, or 165% of r²SCAN+rVV10's value."}, {"quantity": "desorption energy of the by-product, which includes the surface's relaxation afterwards, with no barrier searched for", "eV": {"r²SCAN+rVV10": 0.74, "HSE06-D3(BJ)": 0.9, "optB88-vdW": 0.86, "rev-vdW-DF2": 0.62, "ωB97M-V": 0.82}, "agreement": "The slab's 5 methods with dispersion agree on the sign, and span 0.28 eV, or 38% of r²SCAN+rVV10's value."}], "states": [{"state": "the approximate top", "lengths_Å": {"Mo127–O108": 4.1, "Mo127–C130": 2.3, "Mo127–C131": 2.28, "Mo127–C132": 2.41, "Mo127–C133": 2.86, "Mo127–C134": 2.84, "Mo127–C135": 2.39}, "bonded_neighbours_Å": {"O108": "Zr102 2.07, Zr105 2.14, Zr98 2.21", "Mo127": "10 C at 2.20 to 2.41", "C130": "C131 1.41, C135 1.42, C129 1.50, Mo127 2.30", "C131": "H141 1.09, C130 1.41, C132 1.42, Mo127 2.28", "C132": "H142 1.09, C131 1.42, C133 1.43, Mo127 2.41", "C133": "H143 1.08, C134 1.37, C132 1.43", "C134": "H144 1.09, C133 1.37, C135 1.43", "C135": "H145 1.09, C130 1.42, C134 1.43, Mo127 2.39"}, "bader_charges_e": {"O108": -1.3, "Mo127": 1.12, "C130": -0.09, "C131": -0.12, "C132": -0.12, "C133": -0.04, "C134": -0.05, "C135": -0.15}, "gap_eV": {"r²SCAN+rVV10": 1.2, "HSE06-D3(BJ)": 2.06}, "dipole_e_Å": 0.25}, {"state": "the products together on the surface", "bonded_neighbours_Å": {"O108": "Mo127 2.09, Zr102 2.19, Zr105 2.26, Zr98 2.30", "Mo127": "O108 2.09, O118 2.12, C148 2.20, C153 2.21, C151 2.23, C152 2.23, C150 2.25, C149 2.26", "C130": "C135 1.39, C131 1.40, C129 1.50", "C131": "H141 1.09, C132 1.39, C130 1.40", "C132": "H142 1.09, C131 1.39, C133 1.39", "C133": "H143 1.08, C134 1.39, C132 1.39", "C134": "H144 1.08, C133 1.39, C135 1.39", "C135": "H145 1.09, C134 1.39, C130 1.39"}, "bader_charges_e": {"O108": -1.35, "Mo127": 1.03, "C130": -0.01, "C131": -0.05, "C132": -0.04, "C133": -0.01, "C134": -0.01, "C135": -0.02}, "gap_eV": {"r²SCAN+rVV10": 1.36, "HSE06-D3(BJ)": 2.14}, "dipole_e_Å": 0.04}, {"state": "the product without its by-product", "bonded_neighbours_Å": {"O108": "Mo127 2.09, Zr102 2.20, Zr105 2.26, Zr98 2.29", "Mo127": "O108 2.09, O118 2.12, C148 2.21, C153 2.22, C151 2.23, C152 2.24, C150 2.25, C149 2.26"}, "bader_charges_e": {"O108": -1.35, "Mo127": 1.03}, "gap_eV": {"r²SCAN+rVV10": 1.37, "HSE06-D3(BJ)": 2.15}, "dipole_e_Å": -0.06}], "vibrations_at_its_top": {"method": "r²SCAN+rVV10, harmonic, with imaginary wavenumbers written as negative", "moving_atoms": "C16H20Mo", "zero_point_energy_less_the_reactants_eV": -0.01, "wavenumbers_per_cm": [3168, 3150, 3146, 3138, 3135, 3134, 3133, 3123, 3115, 3101, 3099, 3092, 3090, 3089, 3057, 3045, 3021, 3015, 3013, 3007, 1564, 1520, 1515, 1499, 1498, 1489, 1487, 1481, 1478, 1474, 1472, 1459, 1430, 1422, 1412, 1394, 1392, 1390, 1338, 1333, 1328, 1320, 1264, 1262, 1213, 1211, 1162, 1157, 1146, 1131, 1098, 1085, 1071, 1068, 1038, 1021, 1012, 1005, 996, 985, 971, 967, 929, 927, 904, 887, 882, 864, 852, 829, 809, 797, 788, 771, 760, 717, 673, 647, 625, 592, 570, 548, 508, 484, 451, 429, 417, 399, 360, 353, 323, 302, 267, 240, 218, 217, 205, 205, 164, 150, 116, 96, 91, 79, 74, 54, 43, 28, 24, 15, -88]}, "positions_Å": {"the approximate top": "Zr98 -3.55 9.49 14.32; Zr102 -1.04 6.97 14.38; Zr105 -0.68 10.94 14.83; O108 -1.47 8.94 14.83; Mo127 -1.94 10.34 18.66; C128 -3.24 7.49 22.21; C129 -2.78 8.82 21.62; C130 -2.74 8.76 20.12; C131 -1.63 8.22 19.44; C132 -1.72 8.02 18.04; C133 -3.00 8.00 17.40; C134 -4.07 8.58 18.03; C135 -3.87 9.11 19.34; H136 -3.28 7.53 23.30; H137 -4.24 7.23 21.84; H138 -2.56 6.68 21.93; H139 -1.78 9.07 22.01; H140 -3.46 9.62 21.94; H141 -0.73 7.96 19.99; H142 -0.84 7.68 17.51; H143 -3.08 7.61 16.39; H144 -5.03 8.69 17.53; H145 -4.69 9.62 19.83; C146 -3.49 14.59 20.07; C147 -3.71 13.15 19.60; C148 -2.42 12.42 19.37; C149 -1.79 11.66 20.41; C150 -0.51 11.08 20.22; C151 0.13 11.14 18.95; C152 -0.46 11.93 17.93; C153 -1.70 12.58 18.17; H154 -4.44 15.10 20.23; H155 -2.93 14.61 21.01; H156 -2.92 15.15 19.33; H157 -4.29 13.15 18.67; H158 -4.31 12.60 20.34; H159 -2.30 11.55 21.37; H160 -0.08 10.46 21.00; H161 1.08 10.65 18.80; H162 0.10 12.15 17.02; H163 -2.16 13.13 17.35", "the product without its by-product": "Zr98 -3.64 9.42 14.33; Zr102 -1.05 6.97 14.41; Zr105 -0.58 11.01 14.87; O108 -1.53 8.98 15.13; Mo127 -1.94 9.68 17.06; C146 -4.89 12.43 19.43; C147 -4.52 11.32 18.44; C148 -3.06 10.97 18.46; C149 -2.55 9.89 19.23; C150 -1.18 9.55 19.17; C151 -0.25 10.30 18.39; C152 -0.74 11.45 17.71; C153 -2.13 11.78 17.76; H154 -5.95 12.67 19.38; H155 -4.64 12.14 20.45; H156 -4.32 13.33 19.19; H157 -4.80 11.64 17.43; H158 -5.11 10.42 18.67; H159 -3.24 9.22 19.73; H160 -0.85 8.63 19.64; H161 0.79 10.03 18.38; H162 -0.04 12.12 17.20; H163 -2.49 12.61 17.17"}}, {"sort": "addition of the face's O–H to its PhEt ligand and its Mo", "equation": "O–H* + Mo(PhEt)₂ → O–Mo(PhEt)(PhEt·H)*", "reacting_bonds": {"where_the_path's_search_began": "at an OH bonded to two Zr, with that group's own hydrogen", "bonds_to_form": ["H126–C131", "Mo127–O118"], "bonds_to_break": ["O118–H126"], "bonds_free_to_break_or_stay": ["Mo127–C131"]}, "outcome": "Two saddles were found on the path.", "values": [{"quantity": "barrier, from the bound molecule to the highest saddle", "eV": {"r²SCAN+rVV10": 1.44, "HSE06-D3(BJ)": 1.58, "optB88-vdW": 1.28, "rev-vdW-DF2": 1.36}, "agreement": "The slab's 4 methods with dispersion span 0.30 eV, or 21% of r²SCAN+rVV10's value."}, {"quantity": "energy of the highest saddle, from the reactants apart", "eV": {"r²SCAN+rVV10": 0.25, "HSE06-D3(BJ)": 0.15, "optB88-vdW": 0.03, "rev-vdW-DF2": 0.45}, "agreement": "The slab's 4 methods with dispersion agree on the sign, and span 0.42 eV, or 168% of r²SCAN+rVV10's value."}, {"quantity": "reaction energy with all the products on the surface, from the reactants apart", "eV": {"r²SCAN+rVV10": -0.49, "HSE06-D3(BJ)": -0.61, "optB88-vdW": -0.76, "rev-vdW-DF2": -0.31}, "agreement": "The slab's 4 methods with dispersion agree on the sign, and span 0.45 eV, or 92% of r²SCAN+rVV10's value."}], "notes": ["Where two minima follow each other on the path, the saddle between them wasn't located. They can differ in conformation or in bonding."], "states": [{"state": "saddle 2", "is": "a saddle", "energy_eV": 0.25, "lengths_Å": {"H126–C131": 1.38, "Mo127–O118": 2.08, "O118–H126": 1.26, "Mo127–C131": 3.2}, "angles_deg": {"O118–H126–C131": 152, "Mo127–C131–H126": 53, "H126–O118–Mo127": 101, "C131–Mo127–O118": 53}, "imaginary_wavenumber_per_cm": 1175, "bonded_neighbours_Å": {"O118": "H126 1.26, Zr98 2.06, Mo127 2.08", "H126": "O118 1.26, C131 1.38", "Mo127": "O118 2.08, 9 C at 2.20 to 2.56", "C131": "H141 1.10, H126 1.38, C132 1.44, C130 1.46"}, "bader_charges_e": {"O118": -1.23, "H126": 0.39, "Mo127": 1.32, "C131": -0.16, "sum over the atoms from the gas": 0.18}, "gap_eV": {"r²SCAN+rVV10": 1.51, "HSE06-D3(BJ)": 2.33}, "dipole_e_Å": 0.01, "other_bonds_since_the_reactants": "Zr105–O118, Mo127–C130 and Mo127–C132 parted"}, {"state": "the path's end", "is": "a minimum", "energy_eV": -0.49, "lengths_Å": {"H126–C131": 1.09, "Mo127–O118": 2.09, "O118–H126": 2.57, "Mo127–C131": 3.0}, "bonded_neighbours_Å": {"O118": "Zr98 1.92, Mo127 2.09", "H126": "C131 1.09", "Mo127": "O118 2.09, 11 C at 2.23 to 2.61", "C131": "H126 1.09, H141 1.10, C132 1.50, C130 1.50"}, "bader_charges_e": {"O118": -1.22, "H126": 0.02, "Mo127": 1.43, "C131": 0.09, "sum over the atoms from the gas": 0.65}, "gap_eV": {"r²SCAN+rVV10": 2.25, "HSE06-D3(BJ)": 2.98}, "dipole_e_Å": 0.5, "other_bonds_since_the_reactants": "Zr105–O118 parted"}]}], "rates": {"about": "Rates are by transition-state theory, from each named method's energies on r²SCAN+rVV10's structures, with a value for each temperature. The spread is the range of the methods' logarithms. rev-vdW-DF2 and optB88-vdW are close kin, so their agreement shows little. Gases are ideal, with their translation, rigid rotation, symmetry number and spin. Calculated vibrations are r²SCAN+rVV10's harmonic ones, of the whole molecule and of the surface's light atoms that it engages. A small imaginary one counts as real, and any under 50 cm⁻¹ is raised to that. Estimated vibrations come from a rule of ours, which turns a gas's rigid motions into soft vibrations and is fitted to calculated ones, so their prefactors are only typical ones. On 919 calculated states, most of them outside that fit, it misses the free energy's thermal part by 12% on average (about 13-fold in a rate at 280 °C), and by far more with bulky ligands, so it's shifted to match a like calculated state where there is one. Every site is taken to cover 0.2 nm², to match the calculated one, to ignore its neighbours and to trap each molecule that strikes it while it's empty. Desorption follows from that by detailed balance. “At once” marks a constant over kT/h, about 10¹³ s⁻¹, where this theory fails and no spread is given. A reaction's rate is how fast an unreacted site is converted for good, if that were its only reaction. A product can fall back until its by-product leaves, or until a further step uses it up, which is assumed to take a second. Only the time that a site spends unreacted is counted, so a rate can exceed that step's. The rate includes the wait for a molecule, so it can't exceed the collisions, and methods that all reach that limit may still differ on the barrier. Tunnelling, other conformers and a weakly bound molecule's free gliding are left out, so the spread isn't the whole error. These are single steps on an ideal face, and not rates of growth.", "celsius": [150, 250, 350, 450], "gas_pressure_Pa": 10, "log10_collisions_with_a_site_per_second": [4.2, 4.1, 4.1, 4.0], "the_whole_molecule": {"vibrations": "calculated", "entropy_of_adsorption_J_per_mol_K_at_250_C_and_1_bar": -204, "desorption": {"log10_prefactor_per_second_at_250_C": 18.6, "arrhenius_activation_energy_eV_at_250_C": {"r²SCAN+rVV10": 1.08, "rev-vdW-DF2": 0.8, "optB88-vdW": 1.14, "HSE06-D3(BJ)": 1.31, "ωB97M-V": 1.21}, "log10_rate_constant_per_second": {"r²SCAN+rVV10": [5.7, 8.2, 9.8, 11.0], "rev-vdW-DF2": [9.0, 10.9, 12.1, 13.0], "optB88-vdW": [4.9, 7.6, 9.3, 10.6], "HSE06-D3(BJ)": [2.9, 5.9, 7.9, 9.4], "ωB97M-V": [4.1, 6.9, 8.8, 10.1], "spread": [6.1, 5.0, 4.2, 3.6]}}, "log10_share_of_sites_taken_if_it_did_not_react": {"r²SCAN+rVV10": [-1.5, -4.1, -5.8, -7.0], "rev-vdW-DF2": [-4.9, -6.8, -8.0, -8.9], "optB88-vdW": [-0.8, -3.4, -5.2, -6.5], "HSE06-D3(BJ)": [0.0, -1.8, -3.9, -5.3], "ωB97M-V": [-0.3, -2.8, -4.7, -6.0], "spread": [4.9, 5.0, 4.1, 3.6]}}, "reactions": [{"equation": "Mo(PhEt)₂ → Mo(PhEt)* + PhEt", "note": "An approximate top stands in for its transition state, so its rate is rough.", "vibrations": "calculated", "over_its_transition_state_from_the_bound_molecule": {"log10_prefactor_per_second_at_250_C": 13.2, "arrhenius_activation_energy_eV_at_250_C": {"r²SCAN+rVV10": 1.56, "rev-vdW-DF2": 1.5, "optB88-vdW": 1.51, "HSE06-D3(BJ)": 1.67}, "log10_rate_constant_per_second": {"r²SCAN+rVV10": [-5.4, -1.8, 0.6, 2.3], "rev-vdW-DF2": [-4.7, -1.3, 1.1, 2.7], "optB88-vdW": [-4.8, -1.4, 1.0, 2.7], "HSE06-D3(BJ)": [-6.8, -2.9, -0.4, 1.5], "spread": [2.1, 1.6, 1.5, 1.2]}}, "log10_reverse_rate_constant_per_second": {"r²SCAN+rVV10": [-4.2, -1.1, 0.9, 2.4], "rev-vdW-DF2": [-3.6, -0.7, 1.3, 2.7], "optB88-vdW": [-5.0, -1.8, 0.3, 1.9], "HSE06-D3(BJ)": [-7.6, -3.9, -1.4, 0.4], "spread": [4.0, 3.2, 2.7, 2.3]}, "desorption_of_its_by_product": {"log10_prefactor_per_second_at_250_C": 17.0, "arrhenius_activation_energy_eV_at_250_C": {"r²SCAN+rVV10": 0.63, "rev-vdW-DF2": 0.51, "optB88-vdW": 0.76, "HSE06-D3(BJ)": 0.79, "ωB97M-V": 0.72}, "log10_rate_constant_per_second": {"r²SCAN+rVV10": [9.4, 10.9, 11.8, 12.5], "rev-vdW-DF2": [10.8, 12.0, 12.8, "at once"], "optB88-vdW": [7.9, 9.7, 10.8, 11.6], "HSE06-D3(BJ)": [7.5, 9.3, 10.5, 11.4], "ωB97M-V": [8.4, 10.1, 11.1, 11.9], "spread": [3.3, 2.7, 2.3, null]}}, "log10_chance_that_a_colliding_molecule_reacts_before_it_leaves": {"r²SCAN+rVV10": [-11.1, -10.0, -9.3, -8.7], "rev-vdW-DF2": [-13.7, -12.1, -11.1, -10.2], "optB88-vdW": [-9.7, -8.9, -8.3, -7.9], "HSE06-D3(BJ)": [-9.7, -8.9, -8.3, -7.9], "spread": [4.0, 3.2, 2.8, 2.3]}, "log10_rate_per_site_per_second_if_it_were_the_only_reaction": {"r²SCAN+rVV10": [-6.9, -5.9, -5.2, -4.6], "rev-vdW-DF2": [-9.5, -8.0, -7.0, -6.2], "optB88-vdW": [-5.6, -4.8, -4.3, -3.8], "HSE06-D3(BJ)": [-6.8, -4.8, -4.2, -3.8], "spread": [3.9, 3.2, 2.8, 2.4]}}, {"equation": "O–H* + Mo(PhEt)₂ → O–Mo(PhEt)(PhEt·H)*", "note": "By r²SCAN+rVV10 at 150 °C its product mostly falls back, so its rate rests on the assumed further step, and would be higher if that is quicker.", "vibrations": "calculated and estimated", "over_its_transition_state_from_the_bound_molecule": {"log10_prefactor_per_second_at_250_C": 13.1, "log10_rate_constant_per_second": {"r²SCAN+rVV10": [-2.5, 0.5, 2.5, 4.0], "rev-vdW-DF2": [-1.5, 1.2, 3.1, 4.5], "optB88-vdW": [-0.7, 2.0, 3.8, 5.0], "HSE06-D3(BJ)": [-4.1, -0.9, 1.4, 3.0], "spread": [3.4, 2.9, 2.4, 2.0]}}, "log10_rate_per_site_per_second_if_it_were_the_only_reaction": {"r²SCAN+rVV10": [-8.5, -9.7, -10.5, -11.0], "rev-vdW-DF2": [-10.5, -11.3, -11.9, -12.2], "optB88-vdW": [-5.3, -7.0, -8.3, -9.1], "HSE06-D3(BJ)": [-8.3, -8.5, -9.5, -10.2], "spread": [5.2, 4.3, 3.6, 3.1]}}]}, "notes_on_the_results": {"doubts": ["Every OH bridges two Zr, whereas half of those on the like face of HfO₂ are terminal, so the two differ in their sites as well as their cation."]}, "run_times": ["placing of the adsorbate's starts, by geometry alone: 8 s on 4 vCPUs (Intel Xeon).", "relaxations with a learned potential, and not DFT, 2 runs (163 atoms): 2 to 43 s each on one shared H100.", "anneals by molecular dynamics, and relaxations with a learned potential, and not DFT, 4 runs (145 to 163 atoms): 31 to 67 s each on one shared H100.", "search for poses with the learned potential PET-MAD-S 1.6.0 and D3 (163 atoms): 2,404 s on 16 vCPUs (Intel Xeon).", "r²SCAN+rVV10 relaxation, with the learned potential PET-MAD choosing the steps, 19 runs (126 to 163 atoms): 37 to 537 s each on 16 vCPUs (AMD EPYC, Intel Xeon).", "r²SCAN+rVV10 single point, with a search for lower electronic states, 37 runs (126 to 163 atoms): 90 to 877 s each on 16 vCPUs (AMD EPYC, Intel Xeon).", "r²SCAN+rVV10 relaxation of a molecule in the DFT code, with the learned potential PET-MAD choosing the steps, 2 runs (37 atoms): 103 to 442 s each on 16 vCPUs (AMD EPYC).", "r²SCAN+rVV10 single point of a molecule in the DFT code, with a search for lower electronic states (37 atoms): 60 s on 16 vCPUs (AMD EPYC).", "search for the step's paths with the learned potential PET-MAD and D3(BJ), 2 runs (163 atoms): 5,235 to 5,401 s each on 32 vCPUs (AMD EPYC).", "first guesses at the step's saddles with the learned potential PET-MAD and D3(BJ), 2 runs (163 atoms): 707 to 731 s each on 16 vCPUs (AMD EPYC).", "searches for saddles and their ends with a learned potential, and not DFT, 6 runs (163 atoms): 36 to 718 s each on one shared H100.", "turning groups about their bonds, with no energies, 2 runs: 3 s each on 4 vCPUs (AMD EPYC).", "checks of the proposed structures with the learned potential PET-MAD and D3(BJ), 2 runs (163 atoms): 768 to 949 s each on 8 vCPUs (AMD EPYC).", "r²SCAN+rVV10 search for saddles and their ends in the DFT code, with the learned potential PET-MAD choosing the steps, 4 runs (163 atoms): 9,539 to 18,605 s each on 32 vCPUs (AMD EPYC, Intel Xeon).", "search for the lowest product with the learned potential PET-MAD and D3(BJ), 2 runs (163 atoms): 906 to 1,021 s each on 16 vCPUs (AMD EPYC).", "r²SCAN+rVV10 relaxation of a molecule in the DFT code, with the learned potential PET-MAD choosing the steps (18 atoms): 64 s on 8 vCPUs (AMD EPYC).", "r²SCAN+rVV10 single point of a molecule in the DFT code, with a search for lower electronic states (18 atoms): 74 s on 8 vCPUs (AMD EPYC).", "r²SCAN+rVV10 search near a path's top in the DFT code, with the learned potential PET-MAD choosing the steps, 2 runs (163 atoms): 1,408 to 1,611 s each on 16 vCPUs (AMD EPYC, Intel Xeon).", "rev-vdW-DF2 single point, with a search for lower electronic states, 9 runs (126 to 163 atoms): 56 to 262 s each on 16 vCPUs (AMD EPYC, Intel Xeon).", "optB88-vdW single point, with a search for lower electronic states, 9 runs (126 to 163 atoms): 43 to 172 s each on 16 vCPUs (AMD EPYC, Intel Xeon).", "HSE06-D3(BJ) single point, with a search for lower electronic states, 8 runs (145 to 163 atoms): 561 to 2,008 s each on 16 vCPUs (AMD EPYC, Intel Xeon).", "rev-vdW-DF2 single point of a molecule in the DFT code, with a search for lower electronic states (37 atoms): 53 s on 16 vCPUs (AMD EPYC).", "optB88-vdW single point of a molecule in the DFT code, with a search for lower electronic states (37 atoms): 33 s on 16 vCPUs (AMD EPYC).", "HSE06-D3(BJ) single point of a molecule in the DFT code, with a search for lower electronic states (37 atoms): 13 s on one H200.", "ωB97M-V single point of a molecule in the DFT code, with a search for lower electronic states (37 atoms): 24 s on one H200.", "rev-vdW-DF2 single point of a molecule in the DFT code, with a search for lower electronic states (18 atoms): 66 s on 8 vCPUs (Intel Xeon).", "optB88-vdW single point of a molecule in the DFT code, with a search for lower electronic states (18 atoms): 61 s on 8 vCPUs (Intel Xeon).", "HSE06-D3(BJ) single point of a molecule in the DFT code, with a search for lower electronic states (18 atoms): 27 s on 16 vCPUs (AMD EPYC).", "ωB97M-V single point of a molecule in the DFT code, with a search for lower electronic states (18 atoms): 118 s on 16 vCPUs (Intel Xeon).", "HSE06-D3(BJ) single point, with a search for lower electronic states (126 atoms): 21 s on one H200.", "ωB97M-V single point, with a search for lower electronic states (126 atoms): 56 s on one H200.", "ωB97M-V single point, with a search for lower electronic states, 4 runs (145 to 163 atoms): 2,347 to 6,129 s each on 16 vCPUs (AMD EPYC, Intel Xeon).", "r²SCAN+rVV10 search for saddles and their ends in the DFT code, with the learned potential PET-MAD choosing the steps, 2 runs (163 atoms): 4,488 to 4,934 s each on 16 vCPUs (AMD EPYC).", "rev-vdW-DF2 single points on 4 structures in the DFT code, with a search for lower electronic states (163 atoms): 855 s on 16 vCPUs (Intel Xeon).", "optB88-vdW single points on 4 structures in the DFT code, with a search for lower electronic states (163 atoms): 508 s on 16 vCPUs (Intel Xeon).", "HSE06-D3(BJ) single points on 4 structures in the DFT code, with a search for lower electronic states (163 atoms): 1,965 s on 16 vCPUs (AMD EPYC).", "r²SCAN+rVV10 force constants by finite differences in the DFT code, 37 runs (37 to 163 atoms): 289 to 3,115 s each on 16 vCPUs (AMD EPYC, Intel Xeon).", "a run of the DFT code that needed more memory (163 atoms): 3,091 s on 16 vCPUs (Intel Xeon).", "ωB97M-V single point, with a search for lower electronic states (163 atoms): 1,554 s on 32 vCPUs (AMD EPYC).", "r²SCAN+rVV10 force constants by finite differences in the DFT code (18 atoms): 1,870 s on 8 vCPUs (Intel Xeon)."]}